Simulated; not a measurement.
{"formula": "Sr3Ca5Te8", "space_group": "R-3m", "property": "large polarons", "method": {"name": "r²SCAN+rVV10, by Fröhlich's model and Feynman's solution of it, from the band masses, the Born charges and the vibrations at Γ, with the response to a field in r²SCAN", "program": "dft", "known_error": "In our tests on six simple semiconductors and halides, the electrons' coupling lay within 20% of the value that follows from measurements in five (listed by Devreese, arXiv:cond-mat/0004497) and was half of it in CuCl (whose measured phonon we took from memory), and holes, edges of d or f bands and compounds of Pb, Bi or Po weren't tested."}, "notes": ["Spin–orbit coupling is left out. Where an edge is made of the levels of Te, other than s levels, it can change that carrier's mass severalfold, and the other values change with the mass.", "Masses are in electron masses, at the polar phonons' energy from each band edge, and α is the Fröhlich coupling. The model leaves out short-range forces, which can trap a carrier whatever its α.", "The remaining notes are on the crystal's structure and ground state.", "The gap in r²SCAN+rVV10 is typically 20 to 30% too narrow, by our tests.", "With spin–orbit coupling a gap in r²SCAN+rVV10 is usually too narrow, so it needn't be nearer the real one than the gap without."], "structure": {"cell": {"a": 9.147, "c": 22.417}, "sites": [["Sr", "9d", 0.5, 0, 0.5], ["Ca", "3a", 0, 0, 0], ["Ca", "3b", 0, 0, 0.5], ["Ca", "9e", 0.5, 0, 0], ["Te", "6c", 0, 0, 0.2543], ["Te", "18h", 0.1638, 0.8362, 0.5862]], "relaxed_in": "r²SCAN+rVV10", "starting_structure": "a calculated one from the Alexandria database"}, "values": {"electron_frohlich_coupling": 1.23, "electron_polaron_binding_meV": 31, "electron_polaron_mass_m_e": 0.52, "hole_frohlich_coupling": 1.37, "hole_polaron_binding_meV": 35, "hole_polaron_mass_m_e": 0.76, "mean_longitudinal_polar_phonon_meV": 25}, "ground_state": {"method": "r²SCAN+rVV10", "program": "dft", "energy_above_hull_meV_per_atom": 9, "magnetic_order": "none"}, "notes_on_the_results": {"notes": ["ε∞ is 5.72 and ε₀ is 11.0, and 1/ε∞ − 1/ε₀, as a mean over directions, is 0.0835. The longitudinal polar modes that screen most lie at about 25 meV.", "Electrons, at Γ: the conductivity mass is 0.42, and α uses ⟨√m⟩² = 0.40, over 3 bands. Summed over the polar modes, α is 1.23, and with a mean phonon of 25 meV the length √(ħ/2mω) is 19.7 Å. The polaron is bound by 31.1 meV, and its mass is 0.52. By direction and band, the masses run from about 0.26 to 0.96 or more, so one mass stands for them only roughly.", "Holes, at Γ: the conductivity mass is 0.59, and α uses ⟨√m⟩² = 0.49, over 3 bands. Summed over the polar modes, α is 1.37, and with a mean phonon of 25 meV the length √(ħ/2mω) is 17.7 Å. The polaron is bound by 34.6 meV, and its mass is 0.76. By direction and band, the masses run from about 0.18 to 0.80 or more, so one mass stands for them only roughly.", "Each band within 0.12 eV of an edge is calculated out to 0.4 Å⁻¹ from it, and interpolated smoothly between the calculated directions. The conductivity mass is from the carriers' mean squared speed in those bands, by Boltzmann's weights. Their kT is set to two fifths of the phonons' energy, so that a parabolic band's current would be carried at that energy.", "For the coupling and the range of masses, a band is taken as a parabola in each direction, which understates α and the polaron's mass where it flattens further out. Where it doesn't reach the phonons' energy, the parabola is fitted where it comes nearest to that, and is rough. In the coupling, a split-off band counts by its Boltzmann factor at 300 K, or is left out if it's over 0.04 eV away and flat in some direction. A polaron's mass is the conductivity mass times the factor that Feynman's whole solution gives for the ellipsoid that best fits its band."]}, "run_times": {"this_property": ["r²SCAN+rVV10 finite-difference Γ-point phonons with their ground state (16 atoms, 3×3×3 k-mesh): 2.1 min on 16 vCPUs (Intel Xeon).", "r²SCAN DFPT permittivity and Born charges with their ground state (16 atoms, 3×3×3 k-mesh, further k-points of its own for the field's response): 47 s on 16 vCPUs (AMD EPYC).", "r²SCAN+rVV10 single point with band energies (16 atoms, 16 k-points, bands at 56 k-points): 22 s on 16 vCPUs (Intel Xeon).", "Together these used 52 vCPU-minutes."]}}